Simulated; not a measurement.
{"formula": "Y5Ge0.75In2.25", "space_group": "P6_3/mcm", "property": "random alloy", "of": {"alloy": "Y5(Ge1-xInx)3", "x": 0.75}, "method": {"name": "r²SCAN on a special quasirandom cell of 64 atoms, at 0 K and without the entropy of mixing", "program": "The DFT code, and icet 4.0 for the arrangement", "known_error": "We have no test on such alloys, and in our tests on eight alloys of two metals, the mixing energy missed the measured or fitted one by 17 meV per atom on average, and by 48 in Cu–Au."}, "notes": ["Neither end member was found to have moments, and the cell was calculated without spin.", "The formation energy is relative to hcp Y (ferromagnetic in r²SCAN, unlike the real metal; the moments lower that metal by about 40 meV per Y atom), tetragonal In and diamond Ge."], "values": {"mixing_energy_meV_per_atom": 3.6, "interaction_parameter_eV_per_shared_site": 0.052, "formation_energy_eV_per_atom": -0.629, "density_g_per_cm3": 5.55, "volume_Å3_per_atom": 28.33, "volume_above_vegards_law_percent": 0.0}, "structure": {"cell": {"a": 8.886, "c": 6.628}, "sites": [["Y", "4d", "1/3", "2/3", 0], ["Y", "6g", 0.2393, 0, 0.25], [{"Ge": 0.25, "In": 0.75}, "6g", 0.5996, 0, 0.25]], "relaxed_in": "r²SCAN", "starting_structure": "one between the relaxed Y5Ge3 and Y5In3, both begun in the structure of Y5Ge3, which is a calculated one from the Materials Project"}, "ground_state": {"method": "r²SCAN", "program": "dft", "energy_above_hull_meV_per_atom": 19}, "notes_on_the_results": {"notes": ["By a learned potential, Y5In3 would distort in this structure and gain 14 meV per atom. Its energy and volume leave that out, while the alloy's cell was free to distort, so the mixing energy may be too low, and the departure from Vegard's law may be the distortion's.", "Among measured and predicted phases the hull is of Y3In2 (I4/mcm), Y2In (P6_3/mmc) and Y5Ge3 (P6_3/mcm), and lies 15 meV per atom below the end members in this structure, from which the mixing energy is taken.", "The mixing energy takes the end members on the cell's own k-points, and would be 3.8 meV per atom with them on their usual meshes. In our tests on small cells of metals, the k-points left errors of up to 4 meV per atom in the mixing energy.", "The structure is the supercell's average, in Y5Ge3's symmetry, and the atoms lie up to 0.35 Å from its sites. A learned potential took the relaxation's first steps, and DFT finished it."]}, "run_times": {"this_property": ["r²SCAN single point, 11 runs: from 9 s (16 atoms, 150 k-points, light settings) to 6.8 min (32 atoms, 75 k-points, spin-polarised, light settings) on 4 vCPUs, summing to 13 min.", "r²SCAN relaxation (16 atoms, 150 k-points, 4 steps): 14 s on 4 vCPUs (AMD EPYC 9R45).", "r²SCAN single point with band energies (16 atoms, 150 k-points, bands at 68 k-points): 26 s on 4 vCPUs (Intel Xeon 6975P-C).", "The learned potential PET-MAD, first guess at the structure, which DFT may not use (16 atoms): 14 s on 4 vCPUs (AMD EPYC).", "r²SCAN single point, 8 runs (16 atoms): from 13 s (96 k-points, light settings) to 59 s (96 k-points, spin-polarised, light settings) on 4 vCPUs (AMD EPYC), summing to 5.9 min.", "r²SCAN single point, 11 runs: from 12 s (16 atoms, 288 k-points) to 3.8 min (64 atoms, 72 k-points) on 16 vCPUs (AMD EPYC), summing to 11 min.", "r²SCAN relaxation, 2 runs: 12 s (16 atoms, 96 k-points, 4 steps) and 5.9 min (64 atoms, 32 k-points, 6 steps) on 16 vCPUs (AMD EPYC).", "r²SCAN single point with band energies (16 atoms, 150 k-points, bands at 68 k-points): 15 s on 16 vCPUs (AMD EPYC).", "The learned potential PET-MAD, relaxations of the shaken end members, with the choice of their supercell (64 atoms): 49 s on 4 vCPUs (AMD EPYC).", "icet and the learned potential PET-MAD, search for a special quasirandom structure, and its relaxation to start DFT from (64 atoms): 87 s on 4 vCPUs (AMD EPYC).", "Together these used 6.2 vCPU-hours.", "Its runs, timed or not, include those on its pure end members."]}}